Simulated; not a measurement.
{"formula": "SmOCl", "space_group": "P4/nmm", "property": "phonon spectrum", "method": {"name": "harmonic phonons by finite displacements in r²SCAN", "program": "Our DFT code for the forces and phonopy 4.13 for the interpolation, with our own scripts for the force constants and sums", "known_error": "In our tests of r²SCAN on insulators without moments, the highest optical frequency at Γ, without any longitudinal shift, was typically 1.3% from the measured one (91 crystals) and the entropy at 298 K 1.2% (62), with nine in ten within about 6 and 4%, but one soft polar mode was 30% too low."}, "notes": ["The force constants are from frozen waves at 15 distinct wavevectors, on a superlattice that is at least 20 Å across.", "The LO–TO splitting is from Born charges and ε∞ found by perturbation theory in our DFT code with r²SCAN.", "The optical frequencies at Γ are without the shift of the longitudinal modes.", "The sums over the modes are given whether or not the crystal survives to each temperature, and leave out anharmonicity and thermal expansion.", "The sums also lack the part of the 4f electrons that are held in the core.", "An instability between the calculated wavevectors could be missed, as could a weak one to a uniform strain.", "The Debye temperature is that of a Debye spectrum with the same mean frequency, and can lie far from the usual one, which rests on the sound waves.", "The dispersion's lines are in the reciprocal axes of the conventional cell, and run from Γ up to the wave that doubles the primitive cell. A point with * is interpolated, which is least sure for the lowest branches, and can make a real mode imaginary. At ζ = 0 the longitudinal modes have their shift for that direction.", "Our tests of these vibrations against measurement had no crystal with a partly filled 4f shell in the core.", "The remaining notes are on the crystal's structure and ground state.", "Sm is calculated as trivalent, with its 4f electrons held in the core, so their moment and levels are left out. Its PAW file is pslibrary's, regenerated with an added f projector that was set by agreement with VASP.", "Sm's empty 4f level may really lie below the conduction band, and narrow the gap.", "The gap in r²SCAN is usually too narrow, unless a real 4f level lies inside it."], "caution": "The crystal's structure or ground state is in some doubt; see the notes after the results.", "structure": {"origin_choice": 2, "cell": {"a": 3.985, "c": 6.743}, "sites": [["Sm", "2c", 0.25, 0.25, 0.1719], ["O", "2a", 0.75, 0.25, 0], ["Cl", "2c", 0.25, 0.25, 0.6285]], "relaxed_in": "r²SCAN", "starting_structure": "a measured one from the Crystallography Open Database"}, "values": {"has_imaginary_modes": false, "highest_frequency_cm-1": 584, "optical_frequencies_at_gamma_cm-1": [106, 106, 120, 120, 158, 182, 189, 189, 224, 358, 358, 379, 497, 500, 500], "highest_longitudinal_frequency_at_gamma_cm-1": 563, "frequencies_at_zone_boundary_cm-1": {"Z": [40, 40, 71, 98, 98, 123, 123, 156, 188, 188, 222, 235, 358, 358, 379, 500, 500, 564], "M": [81, 81, 125, 125, 125, 125, 192, 192, 196, 196, 211, 211, 335, 335, 353, 353, 584, 584], "R": [89, 89, 104, 104, 117, 117, 149, 149, 199, 199, 213, 213, 398, 398, 438, 438, 512, 512], "X": [102, 102, 104, 104, 132, 132, 151, 151, 187, 187, 208, 208, 396, 396, 438, 438, 518, 518], "A": [106, 106, 114, 114, 130, 130, 188, 188, 201, 201, 202, 202, 335, 335, 354, 354, 577, 577]}, "dispersion_cm-1": {"(ζ, 0, 0)": {"ζ = 0": [0, 0, 0, 106, 120, 120, 144, 158, 182, 189, 189, 224, 358, 379, 497, 500, 500, 518], "ζ = 1/8*": [26, 33, 52, 110, 119, 133, 141, 154, 182, 186, 191, 222, 365, 378, 474, 496, 515, 517], "ζ = 1/4": [53, 63, 93, 117, 121, 135, 149, 158, 178, 179, 195, 219, 377, 383, 448, 484, 517, 520], "ζ = 3/8*": [80, 86, 111, 113, 129, 135, 141, 166, 180, 183, 200, 214, 382, 410, 419, 464, 517, 519], "ζ = 1/2": [102, 102, 104, 104, 132, 132, 151, 151, 187, 187, 208, 208, 396, 396, 438, 438, 518, 518]}, "(ζ, ζ, 0)": {"ζ = 0": [0, 0, 0, 106, 120, 120, 144, 158, 182, 189, 189, 224, 358, 379, 497, 500, 500, 518], "ζ = 1/8*": [36, 43, 72, 104, 128, 135, 148, 150, 182, 186, 192, 222, 352, 377, 465, 483, 526, 528], "ζ = 1/4": [75, 83, 95, 115, 129, 138, 153, 164, 182, 186, 199, 221, 341, 372, 421, 434, 550, 553], "ζ = 3/8*": [85, 91, 114, 116, 124, 134, 173, 186, 188, 195, 207, 217, 335, 361, 369, 375, 573, 576], "ζ = 1/2": [81, 81, 125, 125, 125, 125, 192, 192, 196, 196, 211, 211, 335, 335, 353, 353, 584, 584]}, "(0, 0, ζ)": {"ζ = 0": [0, 0, 0, 106, 106, 120, 120, 182, 189, 189, 224, 226, 358, 358, 379, 500, 500, 563], "ζ = 1/8*": [15, 15, 24, 105, 105, 121, 121, 179, 189, 189, 224, 227, 358, 358, 379, 500, 500, 563], "ζ = 1/4*": [28, 28, 46, 102, 102, 121, 121, 170, 189, 189, 223, 230, 358, 358, 379, 500, 500, 564], "ζ = 3/8*": [37, 37, 64, 99, 99, 123, 123, 160, 188, 188, 223, 234, 358, 358, 379, 500, 500, 564], "ζ = 1/2": [40, 40, 71, 98, 98, 123, 123, 156, 188, 188, 222, 235, 358, 358, 379, 500, 500, 564]}}, "density_of_states": {"bin_width_cm-1": 40, "percent_of_modes": [1, 5, 18, 15, 17, 10, 0, 0, 4, 10, 4, 3, 3, 6, 2]}, "mean_frequency_cm-1": 244, "mean_frequency_by_element_cm-1": {"Sm": 137, "O": 432, "Cl": 164}, "debye_temperature_of_the_mean_frequency_K": 469, "widest_gap_cm-1": 100, "branch_groups": [{"branches": 12, "range_cm-1": [0, 235], "kinetic_energy_percent": {"Cl": 49, "Sm": 49}}, {"branches": 6, "range_cm-1": [335, 584], "kinetic_energy_percent": {"O": 96}}], "zero_point_energy_meV_per_atom": 45.5, "vibrational_free_energy_meV_per_atom": {"50 K": 45, "100 K": 42, "200 K": 27, "298 K": 3, "600 K": -111, "1000 K": -320}, "vibrational_entropy_J_per_K_mol_atoms": {"50 K": 2.5, "100 K": 8.6, "200 K": 19.5, "298 K": 27.6, "600 K": 43.8, "1000 K": 56.2}, "isochoric_heat_capacity_J_per_K_mol_atoms": {"50 K": 5.5, "100 K": 12.3, "200 K": 18.9, "298 K": 21.6, "600 K": 24.0, "1000 K": 24.6}, "isochoric_specific_heat_at_298_K_J_per_g_K": 0.322, "mean_on_site_force_constant_N_per_m": {"Sm": 208, "O": 185, "Cl": 63}, "rms_displacement_along_one_axis_at_298_K_Å": {"Sm": 0.072, "O": 0.079, "Cl": 0.107}, "rms_displacement_along_one_axis_at_0_K_Å": {"Sm": 0.032, "O": 0.053, "Cl": 0.057}, "rms_displacement_by_axis_at_298_K_Å": {"Sm": {"c": 0.078, "perpendicular to c": 0.069}, "O": {"c": 0.091, "perpendicular to c": 0.072}, "Cl": {"c": 0.096, "perpendicular to c": 0.112}}}, "ground_state": {"method": "r²SCAN", "program": "our DFT code", "energy_above_hull_meV_per_atom": 0, "magnetic_order_without_4f_moments": "none"}, "notes_on_the_results": {"notes": ["The zone's boundary is listed only where a wave doubles the cell. The softest mode there has 91% of its kinetic energy on Sm, and moves the atoms mostly perpendicular to c.", "The remaining notes are on the crystal's structure and ground state.", "Only estimates put some other structures of this formula higher, so one may still be lower. They rest partly on a stored DFT result in VASP's r²SCAN, shifted by a fit to the scale of our DFT code's r²SCAN, and partly on a structure that a learned potential relaxed, and DFT didn't."]}, "run_times": {"this_property": ["Our DFT code, r²SCAN single point, 20 runs: from 9 s (6 atoms, 128 k-points) to 26 s (12 atoms, 64 k-points) on 4 vCPUs (AMD EPYC), summing to 6.2 min.", "Our DFT code, r²SCAN single point, 39 runs: from 13 s (24 atoms, 32 k-points) to 85 s (48 atoms, 16 k-points) on 16 vCPUs, summing to 20 min.", "Our DFT code, r²SCAN DFPT permittivity and Born charges with their ground state (6 atoms, 96 k-points, 384-point k-mesh for the field's response in a reduced basis, 864-point k-mesh for the sum of the electric susceptibility): 65 s on 4 vCPUs (AMD EPYC).", "phonopy, phonon spectrum and thermal properties from given force constants (6 atoms): 2 s on 4 vCPUs (AMD EPYC).", "phonopy, phonon density of states from given force constants (6 atoms): 2 s on 4 vCPUs (AMD EPYC).", "phonopy, phonon dispersion from given force constants (6 atoms): 3 s on 4 vCPUs (AMD EPYC).", "Together these used 5.8 vCPU-hours."]}}